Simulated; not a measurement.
{"formula": "Na2PbP2O7", "space_group": "P-1", "property": "electric field gradients and quadrupole couplings", "method": {"name": "r²SCAN", "program": "dft", "known_error": "In our tests on 74 crystals, 83 quadrupole couplings of various elements lay typically 10% from the measured ones, and within 25% four times in five, though small ones can be far off."}, "notes": ["The gradients are for atoms at rest. Vzz is the tensor's principal value of largest size. A coupling is the size of eQVzz/h, for the isotope's tabulated quadrupole moment Q (Stone, IAEA, INDC(NDS)-0833, 2021). A site's number counts its element's sites in the structure's order.", "Spin–orbit coupling is left out, which can move the gradients at and beside Pb. In our tests it moved some heavy elements' by next to nothing, and Bi's in Bi₂Se₃ by over half.", "We haven't compared a gradient at Pb with measurement, so the known error doesn't cover it.", "The remaining notes are on the crystal's structure and ground state.", "The gap in r²SCAN is typically 20 to 30% too narrow, by our tests.", "With spin–orbit coupling a gap in r²SCAN is usually too narrow, so it needn't be nearer the real one than the gap without."], "values": {"sites": {"Na1": {"Vzz_1e21_V_per_m2": -1.0, "asymmetry": 0.44, "Vzz_axis": "at 43° to its shortest bond (to O)", "isotope": "23Na", "quadrupole_coupling_size_MHz": 2.52, "highest_NQR_line_MHz": 1.3}, "Na2": {"Vzz_1e21_V_per_m2": 1.55, "asymmetry": 0.28, "Vzz_axis": "at 89° to its shortest bond (to O)", "isotope": "23Na", "quadrupole_coupling_size_MHz": 3.91, "highest_NQR_line_MHz": 1.98}, "Pb": {"Vzz_1e21_V_per_m2": -20.2, "asymmetry": 0.09}, "P1": {"Vzz_1e21_V_per_m2": 6.1, "asymmetry": 0.39}, "P2": {"Vzz_1e21_V_per_m2": 6.12, "asymmetry": 0.31}, "O1": {"Vzz_1e21_V_per_m2": 7.55, "asymmetry": 0.2, "isotope": "17O", "quadrupole_coupling_size_MHz": 4.67, "highest_NQR_line_MHz": 1.39}, "O2": {"Vzz_1e21_V_per_m2": 8.07, "asymmetry": 0.38, "isotope": "17O", "quadrupole_coupling_size_MHz": 4.99, "highest_NQR_line_MHz": 1.46}, "O3": {"Vzz_1e21_V_per_m2": 8.42, "asymmetry": 0.2, "isotope": "17O", "quadrupole_coupling_size_MHz": 5.21, "highest_NQR_line_MHz": 1.55}, "O4": {"Vzz_1e21_V_per_m2": 8.95, "asymmetry": 0.39, "isotope": "17O", "quadrupole_coupling_size_MHz": 5.54, "highest_NQR_line_MHz": 1.62}, "O5": {"Vzz_1e21_V_per_m2": 8.03, "asymmetry": 0.18, "isotope": "17O", "quadrupole_coupling_size_MHz": 4.97, "highest_NQR_line_MHz": 1.48}, "O6": {"Vzz_1e21_V_per_m2": 7.77, "asymmetry": 0.41, "isotope": "17O", "quadrupole_coupling_size_MHz": 4.81, "highest_NQR_line_MHz": 1.4}, "O7": {"Vzz_1e21_V_per_m2": 12.1, "asymmetry": 0.59, "isotope": "17O", "quadrupole_coupling_size_MHz": 7.47, "highest_NQR_line_MHz": 2.11}}}, "structure": {"cell": {"a": 5.502, "b": 6.915, "c": 9.371, "alpha": 105.9, "beta": 96.77, "gamma": 108.7}, "sites": [["Na", "2i", 0.0909, 0.2856, 0.4927], ["Na", "2i", 0.3488, 0.6325, 0.2711], ["Pb", "2i", 0.1378, 0.1306, 0.8732], ["P", "2i", 0.2512, 0.6374, 0.8589], ["P", "2i", 0.4776, 0.8602, 0.6577], ["O", "2i", 0.0143, 0.6941, 0.8168], ["O", "2i", 0.2163, 0.4076, 0.7605], ["O", "2i", 0.2357, 0.0258, 0.342], ["O", "2i", 0.3257, 0.0134, 0.6748], ["O", "2i", 0.332, 0.6553, 0.5241], ["O", "2i", 0.3441, 0.6793, 0.027], ["O", "2i", 0.4962, 0.7978, 0.8137]], "relaxed_in": "r²SCAN", "starting_structure": "a measured one from the Crystallography Open Database"}, "ground_state": {"method": "r²SCAN", "program": "dft", "energy_above_hull_meV_per_atom": 0, "magnetic_order": "none"}, "run_times": {"this_property": ["r²SCAN single point with electric field gradients (24 atoms, 140 k-points): 12 s on 16 vCPUs (AMD EPYC)."]}}